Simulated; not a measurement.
{"formula": "Cs2AgAlSb2", "space_group": "Ibam", "property": "effective masses", "method": {"name": "r²SCAN+rVV10 without spin–orbit coupling or phonons, as the bare bands' conductivity masses, averaged over each edge's carriers at 300 K", "program": "The DFT code and BoltzTraP2 26.3.1", "known_error": "In our tests against HSE06 with spin–orbit coupling, r²SCAN's mean masses were 8% off for the electrons of 12 semiconductors and 13% off for the holes of nine, which were mostly too light."}, "notes": ["A carrier's mass is the harmonic mean over directions.", "The distance to the next band is the least at one k-point, among the states within 0.1 eV of the edge.", "Spin–orbit coupling on its heavy atoms can change the masses markedly.", "Coordinates of k are in the reciprocal axes of the conventional cell.", "The remaining notes are on the crystal's structure and ground state.", "With spin–orbit coupling a gap in r²SCAN+rVV10 is usually too narrow, so it needn't be nearer the real one than the gap without."], "caution": "The crystal's structure or ground state is in some doubt; see the notes after the results.", "values": {"electron_mass_mₑ": 0.25, "electron_masses_by_direction_mₑ": {"along c": 0.14, "along a": 0.22, "along b": 6.8}, "electron_density_of_states_mass_mₑ": 0.51, "effective_density_of_conduction_states_at_300_K_per_cm3": 9.2e+18, "conduction_bottom_at": "Γ", "distance_to_the_next_conduction_band_eV": 0.97, "hole_mass_mₑ": 0.5, "hole_masses_by_direction_mₑ": {"along c": 0.29, "along a": 0.41, "along b": 4.6}, "hole_density_of_states_mass_mₑ": 0.71, "effective_density_of_valence_states_at_300_K_per_cm3": 1.5e+19, "valence_top_at": "zone-boundary point k = (0, 1, 0)", "distance_to_the_next_valence_band_eV": 0.09}, "structure": {"cell": {"a": 6.83, "b": 17.5, "c": 6.738}, "sites": [["Cs", "8j", 0.2234, 0.1747, 0], ["Ag", "4a", 0, 0, 0.25], ["Al", "4b", 0.5, 0, 0.25], ["Sb", "8j", 0.2227, 0.4124, 0]], "relaxed_in": "r²SCAN+rVV10", "starting_structure": "a calculated one from the Alexandria database"}, "ground_state": {"method": "r²SCAN+rVV10", "program": "dft", "energy_above_hull_meV_per_atom": 22, "magnetic_order": "none"}, "notes_on_the_results": {"notes": ["The remaining notes are on the crystal's structure and ground state.", "In r²SCAN+rVV10, a gap as narrow as this crystal's is often half the real one, or less."]}, "run_times": {"this_property": ["r²SCAN+rVV10 single point with band energies, 6 runs (12 atoms, 64 k-points): from 5 s (bands at 31 k-points) to 20 s (bands at 320 k-points) on 16 vCPUs (AMD EPYC), summing to 78 s.", "BoltzTraP2, band interpolation and Boltzmann transport (12 atoms, 4 bands, 617 irreducible k-points): 15 s on 4 vCPUs (Intel Xeon).", "Together these used 22 vCPU-minutes."]}}